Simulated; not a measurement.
{"formula": "Sc2Co3Ni", "space_group": "P6_3/mmc", "property": "orbital make-up of the electronic states", "method": {"name": "r²SCAN, with Löwdin's projections of the states", "program": "our DFT code", "known_error": "In our tests on 61 crystals, our DFT code and VASP agreed within 0.05 eV on a centre and 1 point on a share nine times in ten, but another choice of orbitals often changes a share by 10 to 60% of itself, and typically moves a centre by 0.1 eV, or by 0.3 for an early metal's d and 0.7 for a metal's p."}, "notes": ["Our DFT code projects the states on free atoms' orbitals, made orthogonal by Löwdin's method, and our own script averages over energy, so counts and shares are approximate.", "A shell's centre is the mean energy of the middle 80% of its filled states, over all its element's atoms, and its marks are the means around their 10% and 90% points. Its count includes its share of the bonds, so a formally empty shell has one too.", "Energies are from the Fermi level, and states are counted down to −12 eV, or −17 for Sc 3d. A shell may have gaps between its marks, so its centre is a mean and needn't be a level. Weight in a distant band can pull a mark far out, and the centre too.", "Densities of states are of both spins, and are converged to about 5%, except beside narrow peaks and in dips. Those at the Fermi level are averaged over about 0.1 eV, so beside a steep edge they take in its tail.", "The rest of the states lies in shells that aren't named, such as most elements' outer s, or in no orbital, as between the atoms. Most metals' empty p shells aren't projected on, so their neighbours' counts and shares take in part of that weight.", "The d shell of Sc is wide enough to take in part of the neighbours' states, so its weight in the filled states and at the Fermi level can be too high.", "The remaining notes are on the crystal's structure and ground state.", "r²SCAN puts the magnetic metals Cr, Fe and Co too low in energy beside many of their compounds, so one that has been made can seem unstable, most of all where that element is among its competing phases.", "r²SCAN can give a metal moments that are too large, or that the real one lacks, and can choose the wrong order."], "structure": {"cell": {"a": 4.781, "c": 8.302}, "sites": [["Sc", "4f", "1/3", "2/3", 0.0694], ["Co", "6h", 0.8323, 0.6646, 0.25], ["Ni", "2a", 0, 0, 0]], "relaxed_in": "r²SCAN", "starting_structure": "a calculated one from the Alexandria database"}, "values": {"filled_shells": {"Sc 3d": {"electrons_per_atom": 2.0, "centre_eV": -2.21, "lower_mark_eV": -4.3, "upper_mark_eV": -0.5}, "Co 3d": {"electrons_per_atom": 7.8, "centre_eV": -2.48, "lower_mark_eV": -4.1, "upper_mark_eV": -0.8}, "Ni 3d": {"electrons_per_atom": 8.9, "centre_eV": -2.05, "lower_mark_eV": -3.4, "upper_mark_eV": -0.8}}, "states_at_the_fermi_level_per_eV_per_atom": 0.54, "mean_states_per_eV_per_atom_in_ranges_from_the_fermi_level": {"−1.5 to 0 eV": 1.11, "−0.3 to 0 eV": 0.76, "0 to 0.3 eV": 0.53, "0 to 1.5 eV": 0.97}, "shares_at_the_fermi_level_percent": {"Co 3d": 46, "Sc 3d": 23, "Ni 3d": 15, "the rest": 16}, "states_at_the_fermi_level_per_eV_per_atom_of_its_element": {"Sc 3d": 0.37, "Co 3d": 0.5, "Ni 3d": 0.5}}, "ground_state": {"method": "r²SCAN", "program": "our DFT code", "energy_above_hull_meV_per_atom": 6, "magnetic_order": "ferromagnetic"}, "notes_on_the_results": {"notes": ["Within 1.5 eV of the Fermi level the density of states, per eV and atom and averaged over about 0.1 eV, is highest (2.10) at the lower end of that range. Within 1.5 eV of the Fermi level it is lowest (0.50) at +0.10 eV.", "The remaining notes are on the crystal's structure and ground state.", "The crystal lies 6 meV per atom above another structure of this formula, one from Alexandria in space group R-3m."]}, "run_times": {"this_property": ["Our DFT code, r²SCAN single point with density of states (12 atoms, 405 k-points, 2,048-point k-mesh for the density of states, spin-polarised): 49 s on 16 vCPUs (Intel Xeon)."]}}